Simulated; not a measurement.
{"formula": "C7H5ClN4O", "space_group": "P2_1/c", "property": "effective masses", "method": {"name": "r²SCAN+rVV10 without spin–orbit coupling or phonons, as the bare bands' conductivity masses, averaged over each edge's carriers at 300 K", "program": "The DFT code and BoltzTraP2 26.3.1"}, "notes": ["A carrier's mass is the harmonic mean over directions.", "The distance to the next band is the least at one k-point, among the states within 0.1 eV of the edge.", "A density-of-states mass gives the effective density of states at 300 K, and can lie under the conductivity mass where a band isn't parabolic.", "Values are capped at 50 mₑ. A heavier mass is only rough, and the interpolation's noise can make it far too light.", "Coordinates of k are in the reciprocal axes of the conventional cell.", "The remaining notes are on the crystal's structure and ground state.", "In a crystal of molecules, the gap in r²SCAN+rVV10 was typically 35 to 45% narrower than by G₀W₀ in our tests."], "values": {"electron_mass_mₑ": 6.2, "electron_masses_by_direction_mₑ": {"at 16° from a": 4.1, "along b": 8.2, "at 16° from the normal to the ab plane": 8.4}, "electron_density_of_states_mass_mₑ": 6.8, "effective_density_of_conduction_states_at_300_K_per_cm3": 4.5e+20, "conduction_bottom_at": "near k = (0.5, 0.36, −0.05)", "distance_to_the_next_conduction_band_eV": 0.0, "hole_mass_mₑ": 15, "hole_masses_by_direction_mₑ": {"along b": 7.2, "at 26° from [101]": 19, "at 20° from [10−1]": "over 50"}, "hole_density_of_states_mass_mₑ": 11, "effective_density_of_valence_states_at_300_K_per_cm3": 9e+20, "valence_top_at": "near k = (0.26, 0, −0.6)", "distance_to_the_next_valence_band_eV": 0.0}, "structure": {"cell": {"a": 7.297, "b": 6.109, "c": 17.831, "beta": 100.32}, "sites": [["C", "4e", 0.1435, 0.0305, 0.2251], ["C", "4e", 0.1635, 0.6288, 0.6714], ["C", "4e", 0.225, 0.4981, 0.8011], ["C", "4e", 0.2652, 0.6816, 0.1931], ["C", "4e", 0.3249, 0.6892, 0.8214], ["C", "4e", 0.3291, 0.7291, 0.9617], ["C", "4e", 0.3474, 0.6496, 0.2688], ["H", "4e", 0.066, 0.1791, 0.208], ["H", "4e", 0.0996, 0.6054, 0.6123], ["H", "4e", 0.213, 0.1245, 0.3439], ["H", "4e", 0.2804, 0.558, 0.1511], ["H", "4e", 0.4266, 0.503, 0.2874], ["O", "4e", 0.2275, 0.2099, 0.964], ["N", "4e", 0.3822, 0.2361, 0.0053], ["N", "4e", 0.4079, 0.72, 0.8994], ["N", "4e", 0.4049, 0.2429, 0.5798], ["N", "4e", 0.4572, 0.7445, 0.5236], ["Cl", "4e", 0.1003, 0.7166, 0.9625]], "relaxed_in": "r²SCAN+rVV10", "starting_structure": "a measured one from the Crystallography Open Database"}, "ground_state": {"method": "r²SCAN+rVV10", "program": "dft", "energy_above_hull_meV_per_atom": 482, "magnetic_order": "none"}, "notes_on_the_results": {"notes": ["Holes, whose edge lies at a point near k = (0.26, 0, −0.6): 7.17 mₑ along b, 18.6 at 26° from [101] and 80 at 20° from [10−1], with a harmonic mean of 14.6. Their density-of-states mass, with all bands and valleys, is 10.9 mₑ. At the edge's own wavevector, the next band lies 0.05 eV lower. Among the states within 0.1 eV of the edge, that vertical distance falls to zero."], "on_the_method": {"known_error": "We have no test on crystals of molecules or on bands as narrow as its electrons' and holes', whose masses depend strongly on the functional, and whose real carriers often hop as small polarons."}}, "run_times": {"this_property": ["r²SCAN+rVV10 single point with band energies, 6 runs (72 atoms, 18 k-points): from 18 s (bands at 2 k-points) to 2.9 min (bands at 320 k-points) on 16 vCPUs (Intel Xeon), summing to 11 min.", "BoltzTraP2, band interpolation and Boltzmann transport (72 atoms, 10 bands, 418 irreducible k-points): 4 s on 4 vCPUs (Intel Xeon).", "Together these used 2.9 vCPU-hours."]}}